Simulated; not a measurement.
{"formula": "RbBiCuBr6", "space_group": "P1", "property": "relaxed structure and formation energy", "method": {"name": "r²SCAN+rVV10", "program": "dft"}, "notes": ["A learned potential took the relaxation's first steps, and DFT finished it. No distortion of lower symmetry was looked for, except any that an order of spins or orbitals brings, so the crystal may be unstable against one.", "The values with spin–orbit coupling rest on a further run, with no atom moved and the spins started along c. All the others leave it out. In our tests on four compounds of Pb, formation energies lay 0.12 eV per atom below measured enthalpies on average without the coupling, and 0.03 below with it.", "The hull is built from a list of measured and predicted phases of these elements, in the same method. Most of those were relaxed by a learned potential and then loosely by DFT, which in a few left the potential's cell as it was.", "In our tests the cohesive energies of 22 transition metals missed by 0.4 eV per atom on average, and a compound carries its elements' errors in proportion.", "Without spin–orbit coupling, which lowers free atoms of Tl, Pb, Bi and Po, the cohesive energy is too high.", "A label such as Br1 counts that element's sites, in the structure's order.", "The formation energy is relative to bcc Rb, rhombohedral Bi, fcc Cu and solid Br₂.", "Our list of phases has no other structure of this formula, so none was compared.", "r²SCAN binds monovalent Cu in halides too weakly against divalent Cu and the metal, by 0.3 to 0.5 eV for each Cu atom in our tests against measurement. So it makes the real CuCl, CuBr and CuI unstable, and halides with less Cu too stable.", "Its gap is called direct or indirect in the zone of the magnetic cell, which is twice as large as the crystal's primitive cell and folds its bands.", "Without a U, the gap in r²SCAN+rVV10 of a compound with moments on an open d shell can be several times too narrow.", "r²SCAN+rVV10 can choose the wrong magnetic order, or give one to a crystal that really has none."], "caution": "Some of these results are doubtful; see the notes after them.", "values": {"formation_energy_eV_per_atom": -0.916, "energy_above_hull_meV_per_atom": 57, "cohesive_energy_eV_per_atom": 2.74, "band_gap_eV": 0.92, "gap_is_direct": false, "least_direct_gap_eV": 0.93, "density_g_per_cm3": 4.44, "volume_Å3_per_atom": 34.81, "magnetic_order": "antiferromagnetic", "kind_of_order_is_decided_in_this_method": false, "net_moment_μB_per_formula_unit": 0.0, "formation_energy_with_spin_orbit_eV_per_atom": -0.874, "band_gap_with_spin_orbit_eV": 0.85, "dimensions_of_bonding": 3, "is_polar": true, "nearest_neighbours_Å": {"Cu–Br": 2.43, "Bi–Br": 2.74, "Rb–Br": 3.36}, "neighbours": {"Rb": "8 Br (6 at 3.36 to 3.53 and 2 at 3.99 to 4.29 Å) [2 more Br at 4.93 to 5.05 Å]", "Bi": "6 Br at 2.74 to 2.96 Å [BiBr₆ octahedron, angles 74 to 110°]", "Cu": "5 Br at 2.43 to 2.75 Å", "Br1": "1 Cu at 2.75 Å, 1 Bi at 2.83 Å (Cu–Br–Bi 92°) and 2 Rb at 3.46 and 4.29 Å", "Br2, Br4, Br5 and Br6": "1 Cu at 2.43 to 2.46 Å, 1 Bi at 2.88 to 2.96 Å (Cu–Br–Bi 96 to 111°) and 1 Rb at 3.36 to 3.38 Å", "Br3": "1 Bi at 2.74 Å and 2 Rb at 3.53 and 3.99 Å"}, "lowest_mixture_of_other_formulas": [{"formula": "Rb3Bi2Br9", "space_group": "P2_1/c", "share_of_atoms": 0.518, "formation_energy_eV_per_atom": -1.372, "structure_is_from": "the Materials Project"}, {"formula": "CuBr2", "space_group": "C2/m", "share_of_atoms": 0.333, "formation_energy_eV_per_atom": -0.422, "structure_is_from": "the Materials Project"}, {"formula": "BiBr3", "space_group": "C2/m", "share_of_atoms": 0.148, "formation_energy_eV_per_atom": -0.814, "structure_is_from": "the Materials Project"}], "energy_above_that_mixture_meV_per_atom": 57}, "structure": {"cell": {"a": 6.86, "b": 6.906, "c": 7.244, "alpha": 93.34, "beta": 96.24, "gamma": 112.51}, "sites": [["Rb", "1a", 0, 0, 0], ["Bi", "1a", 0.3779, 0.6582, 0.5079], ["Cu", "1a", 0.7466, 0.3294, 0.4622], ["Br", "1a", 0.0157, 0.5881, 0.2425], ["Br", "1a", 0.0585, 0.3202, 0.6585], ["Br", "1a", 0.4259, 0.9672, 0.7859], ["Br", "1a", 0.454, 0.3509, 0.2542], ["Br", "1a", 0.6642, -0.0266, 0.3121], ["Br", "1a", 0.7037, 0.5552, 0.7152]], "relaxed_in": "r²SCAN+rVV10", "before_relaxation": {"source": "a calculated one from the Alexandria database", "space_group": "P1", "cell": {"a": 7.013, "b": 7.174, "c": 7.642, "alpha": 92.47, "beta": 95.27, "gamma": 114.18}, "sites": [["Rb", "1a", 0, 0, 0], ["Bi", "1a", 0.3677, 0.6715, 0.5127], ["Cu", "1a", 0.724, 0.3396, 0.4809], ["Br", "1a", 0.017, 0.6248, 0.2734], ["Br", "1a", 0.0365, 0.3437, 0.6655], ["Br", "1a", 0.4176, 0.9589, 0.7863], ["Br", "1a", 0.4407, 0.3631, 0.2814], ["Br", "1a", 0.658, 0.0035, 0.3273], ["Br", "1a", 0.6792, 0.5605, 0.715]]}}, "notes_on_the_results": {"notes": ["Through its 6 Br, Bi shares edges with 2 Cu, and a corner with 1 Cu. Through its 5 Br, Cu shares edges with 2 Bi, and a corner with 1 Bi. That count leaves out Rb.", "The magnetic order is undecided, since the lowest states are too close to rank with confidence.", "The gap depends on the order: in r²SCAN+rVV10 and on the same k-points, another state, with a net moment of 1.0 μB per formula unit, has a gap that is 0.12 eV narrower."], "on_the_method": {"known_error": "On compounds with a large volume per atom in our tests, it missed measured formation enthalpies by 0.06 eV per atom and volumes by 1.7% on average. Its competing phases and elements may have used any of our builds. Put on one zero, their energies agreed within 0.13 meV per atom in nine of ten, but about one magnetic run in fifty ended in another state."}}, "run_times": {"relaxation_and_ground_state": ["The learned potential PET-MAD, first guess at the structure, which DFT may not use (9 atoms): 10 s on 4 vCPUs (AMD EPYC).", "r²SCAN+rVV10 single point, 17 runs (spin-polarised): from 4 s (9 atoms, 48 k-points, light settings) to 81 s (18 atoms, 72 k-points) on 16 vCPUs, summing to 4.8 min.", "r²SCAN+rVV10 single point (9 atoms, 48 k-points, light settings): 15 s on 4 vCPUs (Intel Xeon).", "r²SCAN+rVV10 relaxation (9 atoms, 64 k-points, spin-polarised, 13 steps): 36 s on 16 vCPUs (AMD EPYC).", "r²SCAN+rVV10 single point with band energies, 3 runs (18 atoms, spin-polarised): from 40 s (24 k-points, bands at 12 k-points) to 3.5 min (72 k-points, bands at 144 k-points) on 16 vCPUs (Intel Xeon), summing to 5.5 min.", "r²SCAN+rVV10+SOC single point with band energies (18 atoms, 24 k-points, bands at 12 k-points): 96 s on 16 vCPUs (Intel Xeon).", "Together these used 3.4 vCPU-hours."]}}